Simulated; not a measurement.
{"formula": "Na3Np2VSe6", "space_group": "C2/m", "property": "Mössbauer parameters", "of": {"nucleus": "237Np"}, "method": {"name": "r²SCAN", "program": "dft", "known_error": "In our tests its isomer shifts missed 6 measured ones by 6 mm/s on average, of a range of 92."}, "notes": ["The parameters are for atoms at rest. They are calculated with harder PAW data than usual. Velocities are for the γ ray of 59.54 keV. The coupling is eQVzz, for the ground level's tabulated quadrupole moment Q of +3886 mb (Stone, IAEA, INDC(NDS)-0833, 2021).", "The isomer shift is against NpAl₂, from the density at the nucleus by a straight line that is fitted to the measured shifts of 6 sites. So few sites, of which only one is in a metal, make the known error itself unsure. The one of Np(VI) was missed by 16 mm/s when it was left out of the fit. We haven't compared this nucleus's calculated couplings with measured ones.", "Spin–orbit coupling is left out, which can move the gradients at and beside Np. In our tests it moved some heavy elements' by next to nothing, and Bi's in Bi₂Se₃ by over half.", "The gradients are those of the magnetic state, whose order, uneven filling of the orbitals or slight distortion can give a site a gradient or an asymmetry that the structure's symmetry forbids.", "The remaining notes are on the crystal's structure and ground state.", "A partly filled 5f shell has several states in r²SCAN, and a calculation can end in one that is up to 0.1 eV per atom above the lowest, with another gap and another ranking of the magnetic orders.", "The ground state's moments on neptunium are the spins alone, without the orbital moments that spin–orbit coupling brings. The real moments on neptunium, and their order, may be quite different, or they may vanish.", "r²SCAN puts the filled 5f levels of neptunium too high and the empty ones too low, which can close a gap, and then makes its magnetic order unreliable.", "The ground state's two gaps alone don't show whether spin–orbit coupling has inverted the bands.", "r²SCAN can give a metal moments that are too large, or that the real one lacks, and can choose the wrong order."], "caution": "The crystal's structure or ground state is in some doubt; see the notes after the results.", "structure": {"cell": {"a": 7.088, "b": 12.197, "c": 7.322, "beta": 108.57}, "sites": [["Na", "2a", 0, 0, 0], ["Na", "4g", 0, 0.3321, 0], ["Np", "4h", 0, 0.1673, 0.5], ["V", "2d", 0, 0.5, 0.5], ["Se", "4i", 0.2621, 0, 0.7258], ["Se", "8j", 0.235, 0.3421, 0.7279]], "relaxed_in": "r²SCAN", "starting_structure": "a calculated one from the Alexandria database"}, "values": {"sites": {"Np": {"isomer_shift_mm_per_s": 13, "quadrupole_coupling_mm_per_s": null}}}, "ground_state": {"method": "r²SCAN", "program": "dft", "energy_above_hull_meV_per_atom": 15, "magnetic_order": "ferromagnetic", "kind_of_order_is_decided_in_this_method": false}, "notes_on_the_results": {"notes": ["At Np the calculation gives a quadrupole coupling eQVzz of +13.44 mm/s, from Vzz = +6.87 at 55° to its shortest bond (to Se) and η = 0.27, with Vzz in 10²¹ V/m².", "No quadrupole coupling is given as a value, since the f shell may be partly filled, and this calculation can't be relied on for which of its orbitals are filled.", "No hyperfine field is given, since at Np it usually comes mostly from the 5f electrons' orbital moment, which needs spin–orbit coupling.", "The remaining notes are on the crystal's structure and ground state.", "The magnetic order is undecided, since an order that lay near or below parallel spins in rougher runs has no final run on this structure.", "The ground state's bands, in r²SCAN, touch or overlap only slightly, and that functional can close a real gap."]}, "run_times": {"this_property": ["r²SCAN single point with electric field gradients, with its SCF unconverged, 2 runs (24 atoms, spin-polarised, 800 eV cutoff): 38 min (144 k-points) and 65 min (360 k-points) on 32 vCPUs (Intel Xeon).", "r²SCAN single point with electric field gradients, 2 runs (24 atoms, spin-polarised, 800 eV cutoff): 13 min (144 k-points) and 43 min (360 k-points) on 32 vCPUs (Intel Xeon).", "Together these used 85 vCPU-hours."]}}